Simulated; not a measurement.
{"material": "amorphous Zr₅₇Ta₄₃ oxide", "nominal_atomic_percent": {"O": 68.9, "Ta": 13.37, "Zr": 17.73}, "how_its_cells_were_made": "The learned potential PET-MAD-S 1.6 cooled 6 melts of about 102 atoms (starting temperature 3700 to 4500 K) at 81 to 99 K/ps, with its pressure corrected to DFT's, to 45% of their starting temperature, and then to 300 K in a few ps. VASP, in r²SCAN+rVV10 without spin, then relaxed each glass's atoms and volume at 0 K. Springs kept the hot anions from pairing. So fast a quench leaves more disorder than a real glass has, and the composition may really crystallise or unmix.", "cell": "Number 3 of 6. One cell's values scatter about the glass's.", "atoms_in_the_cell": {"O": 71, "Ta": 14, "Zr": 18}, "structure": {"method": "A learned potential's quench, last relaxed in r²SCAN+rVV10 by our DFT code.", "cubic_cell_side_angstrom": 10.878, "positions_angstrom": {"O": [[4.13, 3.98, 1.58], [3.02, 9.64, 3.19], [7.04, 4.31, 9.48], [6.72, 8.43, 1.88], [10.15, 6.06, 3.35], [4.24, 7.99, 9.61], [9.97, 1.33, 6.29], [9.88, 3.16, 2.54], [8.64, 9.33, 6.9], [6.21, 3.69, 4.61], [9.35, 3.62, 5.31], [8.59, 7.41, 10.23], [9.52, 6.75, 6.14], [9.19, 8.96, 1.61], [2.87, 1.41, 8.49], [5.68, 2.99, 7.76], [2.57, 9.87, 9.29], [6.41, 9.09, 4.95], [2.23, 0.45, 5.78], [0.19, 3.6, 7.85], [0.49, 1.62, 9.45], [2.16, 5.83, 9.89], [6.04, 0.12, 2.09], [8.73, 3.49, 0.32], [9.93, 10.76, 4.28], [1.24, 3.98, 3.39], [9.5, 5.13, 9.14], [7.12, 1.44, 0.29], [1.54, 7.92, 8.07], [3.94, 6.38, 0.88], [9.02, 8.15, 4.19], [2.89, 3.3, 6.95], [0.6, 9.01, 5.71], [8.59, 10.12, 9.89], [3.55, 8.58, 5.87], [8.16, 2.01, 3.85], [6.51, 3.2, 2.12], [1.69, 5.92, 1.78], [4.7, 0.02, 4.68], [5.68, 6.46, 6.09], [6.91, 1.08, 6.13], [5.17, 2.73, 10.22], [4.17, 10.55, 7.31], [0.51, 10.66, 7.57], [9.09, 0.67, 1.71], [3.98, 4.96, 4.23], [2.75, 3.12, 10.31], [9.32, 5.75, 1.17], [1.08, 2.65, 5.41], [6.32, 6.58, 9.78], [4.07, 0.47, 0.02], [0.56, 5.41, 5.74], [4.28, 4.99, 8.71], [0.7, 4.03, 0.48], [6.26, 9.17, 10.4], [4.51, 7.36, 3.35], [3.0, 5.88, 6.47], [3.69, 1.66, 2.82], [8.69, 2.28, 8.81], [6.68, 5.99, 1.28], [7.61, 6.86, 7.65], [0.92, 10.8, 0.85], [4.25, 8.75, 1.35], [7.67, 4.34, 6.83], [1.8, 8.18, 0.54], [6.18, 0.6, 8.76], [7.18, 6.25, 3.87], [0.79, 8.43, 2.88], [1.06, 0.88, 3.27], [2.19, 6.9, 4.13], [6.11, 9.13, 7.67]], "Ta": [[8.23, 2.37, 1.82], [7.52, 2.84, 5.51], [3.93, 3.16, 8.6], [2.69, 4.74, 0.49], [2.78, 0.47, 3.95], [5.52, 7.45, 0.46], [6.9, 2.24, 9.31], [0.08, 4.77, 2.21], [2.38, 7.69, 9.7], [2.61, 7.74, 2.29], [5.77, 10.44, 6.25], [3.97, 6.86, 5.29], [10.08, 10.29, 6.16], [8.14, 5.62, 10.47]], "Zr": [[5.59, 4.92, 3.04], [8.45, 7.17, 2.49], [10.7, 10.12, 2.33], [4.72, 10.12, 9.29], [2.24, 9.6, 7.09], [0.15, 7.23, 4.77], [1.18, 1.85, 7.3], [7.78, 8.66, 8.81], [7.62, 7.43, 5.62], [2.05, 0.72, 10.36], [9.74, 4.91, 6.92], [5.01, 1.9, 1.24], [5.25, 9.46, 3.11], [7.73, 10.17, 0.77], [6.14, 5.4, 7.93], [10.41, 2.03, 4.31], [2.22, 4.38, 5.28], [10.27, 3.24, 9.73]]}}, "density": {"method": "The volume that VASP's r²SCAN+rVV10 gave after the learned potential's quench.", "known_error": "It was 4% from the measured density (root mean square) in 45 oxide glasses and dense films.", "g_per_cm3": 6.85}, "thermal_conductivity": {"method": "Calculated by the harmonic theory of Allen and Feldman, in r²SCAN+rVV10 without spin, by our plane-wave PAW DFT code. That relaxed the cell's atoms again at its volume, to 0.003 eV/Å, and found its force constants by perturbation theory, at 500 eV and Γ. They were interpolated to 4×4×4 wavevectors, with the long-ranged forces of the Born charges. A mode's diffusivity sums its couplings to the others by the heat flux, and we gave that sum's delta function a Gaussian's standard deviation of 1.1 meV, which is four spacings of the lower half of the modes. The modes have Bose–Einstein statistics, and the structure is frozen at every temperature. Anharmonicity, the long free paths of sound waves, any electrons' heat and a film's interfaces are left out.", "known_error": "It usually reads low, and it failed its check on films. For about 55 bulk oxide glasses at room temperature, it gave a median 0.8 of the measured value, and 0.65 to 1.1 for eight in ten. About a quarter of those were measured as diffusivities, which we multiplied by our own heat capacities. For 19 oxide and nitride films the median was 0.8 too, but that range was 0.5 to 1.6, and it predicted the changes between one laboratory's films no better than assuming none. In–Zn and In–Ga–Zn oxides read 0.45 to 0.75, and no oxide of Hf or Zr could be checked. Other temperatures are nearly unchecked, and the cold values can be much lower still, as Si₃N₄'s was at 100 K.", "at_300_k_w_per_m_k": 0.912, "along_x_y_and_z_at_300_k_w_per_m_k": [0.892, 0.917, 0.927], "by_temperature_w_per_m_k": {"100 K": 0.431, "150 K": 0.613, "200 K": 0.746, "250 K": 0.843, "300 K": 0.912, "400 K": 1.0, "500 K": 1.05, "600 K": 1.08}}, "dielectric_response": {"method": "Perturbation theory in r²SCAN+rVV10 by our DFT code, on a shifted 2×2×2 mesh, with the ions' part from the harmonic modes at Γ. One soft mode can dominate that part in a cell.", "known_error": "These weren't themselves checked against measurements. In 356 oxide cells both constants were a median 2% above those of a method in VASP, whose static constant erred by about 25% against measured oxides. That one was 1.6 to 1.8 times too high for five of nine films with much La or Zr, and only 0.4 to 0.6 of the four highest measured constants, those of Nb₂O₅, SrTa₂O₆, LaLuO₃ and a bismuth borate.", "electronic_dielectric_constant": 4.72, "static_dielectric_constant": 22.4, "mean_born_charges_e": {"O": -2.54, "Ta": 5.96, "Zr": 5.38}}, "run_times": ["r²SCAN+rVV10 relaxation, perturbation theory with a field and Allen–Feldman sums in our DFT code (103 atoms): 575 s on 16 vCPUs (AMD EPYC)."]}